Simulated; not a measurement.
{"formula": "K2LiSbO4", "space_group": "I-4", "property": "effective masses", "method": {"name": "r²SCAN without spin–orbit coupling or phonons, as the bare bands' conductivity masses, averaged over each edge's carriers at 300 K", "program": "The DFT code and BoltzTraP2 26.3.1", "known_error": "We have no test on bands as narrow as its holes', whose masses depend strongly on the functional, and whose real carriers often hop as small polarons, while in our tests the electrons' masses of 12 semiconductors were 8% off HSE06's."}, "notes": ["A carrier's mass is the harmonic mean over directions.", "The distance to the next band is the least at one k-point, among the states within 0.1 eV of the edge.", "Coordinates of k are in the reciprocal axes of the conventional cell.", "The remaining notes are on the crystal's structure and ground state.", "The gap in r²SCAN is typically 20 to 30% too narrow, by our tests."], "values": {"electron_mass_mₑ": 0.55, "electron_masses_by_direction_mₑ": {"in the ab plane": 0.58, "along c": 0.5}, "electron_density_of_states_mass_mₑ": 0.54, "effective_density_of_conduction_states_at_300_K_per_cm3": 9.9e+18, "conduction_bottom_at": "Γ", "distance_to_the_next_conduction_band_eV": 3.88, "hole_mass_mₑ": 11, "hole_masses_by_direction_mₑ": {"in the ab plane": 9.2, "along c": 19}, "hole_density_of_states_mass_mₑ": 23, "effective_density_of_valence_states_at_300_K_per_cm3": 2.8e+21, "valence_top_at": "near k = (0.14, 0.1, 0)", "distance_to_the_next_valence_band_eV": 0.0}, "structure": {"cell": {"a": 5.862, "c": 7.554}, "sites": [["K", "2a", 0, 0, 0], ["K", "2c", 0, 0.5, 0.25], ["Li", "2b", 0, 0, 0.5], ["Sb", "2d", 0, 0.5, 0.75], ["O", "8g", 0.1419, 0.2695, 0.6149]], "relaxed_in": "r²SCAN", "starting_structure": "a calculated one from the Alexandria database"}, "ground_state": {"method": "r²SCAN", "program": "dft", "energy_above_hull_meV_per_atom": 41, "magnetic_order": "none"}, "notes_on_the_results": {"notes": ["The valence band comes within 0.02 eV of its top at Γ too."]}, "run_times": {"this_property": ["r²SCAN single point with band energies, 2 runs (8 atoms, 4×4×4 k-mesh): 3 s (bands at 1 k-point) and 12 s (bands at 60 k-points) on 4 vCPUs (Intel Xeon).", "r²SCAN single point with band energies, 4 runs (8 atoms, 4×4×4 k-mesh): from 6 s (bands at 282 k-points) to 9 s (bands at 264 k-points) on 16 vCPUs (Intel Xeon), summing to 29 s.", "BoltzTraP2, band interpolation and Boltzmann transport (8 atoms, 7 bands, 578 irreducible k-points): 8 s on 4 vCPUs (Intel Xeon).", "Together these used 9.3 vCPU-minutes."]}}